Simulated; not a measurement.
{"formula": "La3CoAl2O9", "space_group": "P-3m1", "property": "relaxed structure and formation energy", "method": {"name": "r²SCAN+U (U = 2.3 eV on Co)", "program": "dft", "known_error": "On oxides and halides with a U in our tests, it missed measured formation enthalpies by 0.03 eV per atom and volumes by 1% on average. Its competing phases and elements may have used any of our builds. Put on one zero, their energies agreed within 0.13 meV per atom in nine of ten, but about one magnetic run in fifty ended in another state."}, "notes": ["A learned potential took the relaxation's first steps, and DFT finished it. No distortion of lower symmetry was looked for, except any that an order of spins or orbitals brings, so the crystal may be unstable against one.", "The hull is built from a list of measured and predicted phases of these elements, in the same method. Most of those were relaxed by a learned potential and then loosely by DFT, which in a few left the potential's cell as it was.", "The energies of the metals with a U, and of O₂, F₂ and Cl₂, each have a shift that is fitted to measured formation enthalpies.", "A label such as La1 counts that element's sites, in the structure's order.", "The formation energy is relative to double hcp La, Co's fitted energy, fcc Al and O₂'s fitted energy.", "Our list of phases has no other structure of this formula, so none was compared.", "In a compound of low-spin Fe, Co or Ni without moments, the gap in r²SCAN+U can be too wide as well as too narrow."], "structure": {"cell": {"a": 5.355, "c": 6.561}, "sites": [["La", "1a", 0, 0, 0], ["La", "2d", "1/3", "2/3", 0.3386], ["Co", "1b", 0, 0, 0.5], ["Al", "2d", "1/3", "2/3", 0.8378], ["O", "3e", 0.5, 0, 0], ["O", "6i", 0.1676, 0.8324, 0.6678]], "relaxed_in": "r²SCAN+U (U = 2.3 eV on Co)", "before_relaxation": {"source": "a calculated one from the Alexandria database", "space_group": "P-3m1", "cell": {"a": 5.388, "c": 6.601}, "sites": [["La", "1a", 0, 0, 0], ["La", "2d", "1/3", "2/3", 0.3399], ["Co", "1b", 0, 0, 0.5], ["Al", "2d", "1/3", "2/3", 0.8388], ["O", "3e", 0.5, 0, 0], ["O", "6i", 0.1677, 0.8323, 0.6679]]}}, "values": {"formation_energy_eV_per_atom": -3.317, "energy_above_hull_meV_per_atom": 3, "band_gap_eV": 3.02, "gap_is_direct": false, "least_direct_gap_eV": 3.04, "density_g_per_cm3": 6.87, "volume_Å3_per_atom": 10.86, "magnetic_order": "none", "dimensions_of_bonding": 3, "is_polar": false, "nearest_neighbours_Å": {"Al–O": 1.88, "Co–O": 1.9, "La–O": 2.65}, "neighbours": {"La1": "12 O at 2.68 Å [LaO₁₂ cuboctahedron]", "La2": "12 O (3 at 2.65, 6 at 2.68 and 3 at 2.71 Å) [LaO₁₂ cuboctahedron]", "Co": "6 O at 1.90 Å [CoO₆ octahedron]", "Al": "6 O (3 at 1.88 and 3 at 1.90 Å) [AlO₆ octahedron]", "O1": "2 Al at 1.88 Å (180° apart) and 4 La (2 at 2.68 and 2 at 2.71 Å)", "O2": "1 Al at 1.90 Å, 1 Co at 1.90 Å (Al–O–Co 179°) and 4 La (1 at 2.65 and 3 at 2.68 Å)"}, "shortest_distances_of_other_pairs_Å": {"La–Co": 3.27, "La–Al": 3.27, "La–La": 3.75, "Al–Al": 3.75, "Co–Al": 3.8}, "lowest_mixture_of_other_formulas": [{"formula": "La2CoAlO6", "space_group": "R-3", "share_of_atoms": 0.667, "formation_energy_eV_per_atom": -3.127, "structure_is_from": "Alexandria"}, {"formula": "LaAlO3", "space_group": "R-3c", "share_of_atoms": 0.333, "formation_energy_eV_per_atom": -3.706, "structure_is_from": "the Materials Project"}], "energy_above_that_mixture_meV_per_atom": 3}, "notes_on_the_results": {"notes": ["Through its 12 O, La1 shares faces with 6 La, 2 Co and 6 Al, and corners with 12 La. Through its 12 O, La2 shares faces with 6 La, 3 Co and 5 Al, and corners with 12 La. Through its 6 O, Co shares faces with 8 La, and corners with 6 Al. Through its 6 O, Al shares faces with 8 La, and corners with 3 Co and 3 Al (Al–O–Al 180°).", "This is the lowest state found from five collinear starts. With the two compared states relaxed and with the full k-points, this state lies 516 meV per Co below parallel spins. Of the final runs with clear moments, the lowest is antiferromagnetic, with moments of up to 3.0 μB, and lies 507 meV per Co above the ground state.", "Occupations of the d shells' natural orbitals, out of 1 for each spin, with U = 2.3 eV on Co: Co, 0.99 × 3, 0.32 × 2 in both spins.", "A run that starts from free atoms' orbitals, with high parallel spins, ends instead in a metal with moments of 3.0 μB. That lies 89 meV per atom above the lowest state that a search of the orbitals finds, with both on a starting guess that a learned potential had relaxed and DFT hadn't.", "The band gap is indirect, from a point near k = (0.17, 0.21, 0.48) to L. The least direct gap lies at L. Here k is in the reciprocal axes of the conventional cell."]}, "run_times": {"relaxation_and_ground_state": ["The learned potential PET-OMat, first guess at the structure, which DFT may not use (15 atoms): 11 s on 4 vCPUs (AMD EPYC).", "r²SCAN+U single point, 2 runs (15 atoms, spin-polarised): 20 s (4×4×4 k-mesh) and 21 s (72 k-points) on 4 vCPUs (AMD EPYC).", "r²SCAN+U search for the lowest filling of the orbitals, 2 runs (15 atoms, 18 k-points, spin-polarised, light settings): 1.9 to 5.9 min each on 4 vCPUs (AMD EPYC).", "r²SCAN+U single point, 13 runs (15 atoms): from 5 s (36 k-points, light settings) to 35 s (4×4×4 k-mesh, spin-polarised) on 4 vCPUs (AMD EPYC), summing to 4.4 min.", "r²SCAN+U single point, 4 runs (30 atoms, spin-polarised): from 14 s (72 k-points, light settings) to 21 s (120 k-points) on 16 vCPUs (AMD EPYC), summing to 66 s.", "r²SCAN+U relaxation (15 atoms, 72 k-points, 6 steps): 15 s on 4 vCPUs (AMD EPYC).", "r²SCAN+U relaxation, 4 runs (spin-polarised): from 18 s (15 atoms, 4×4×4 k-mesh, 7 steps) to 23 s (30 atoms, 24 k-points, 7 steps) on 16 vCPUs (AMD EPYC), summing to 83 s.", "r²SCAN+U single point with band energies (15 atoms, 288 k-points, bands at 79 k-points): 10 s on 16 vCPUs (AMD EPYC).", "r²SCAN+U single point with band energies, 2 runs (15 atoms, 288 k-points): 14 s (bands at 30 k-points) and 17 s (bands at 45 k-points) on 4 vCPUs (AMD EPYC).", "Together these used 98 vCPU-minutes."]}}